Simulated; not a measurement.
{"formula": "Cu3AuS2", "space_group": "P1", "property": "band gap", "method": {"name": "HSE06, without phonons or spin–orbit coupling, but for the values that name the coupling", "program": "dft", "known_error": "In our tests on 80 compounds of Cu or Ag, HSE06 missed the measured gap by 0.35 eV on average, and was usually too narrow."}, "notes": ["HSE06's band edges were sought on its k-mesh, at points where the ground state's bands lie at or near their edges, and where its own levels pointed to a narrower gap. So a place that symmetry doesn't fix is usually taken from those bands, and is only rough.", "The change that spin–orbit coupling makes to the gap is from HSE06 made self-consistent with it.", "Coordinates of k are in the reciprocal axes of the conventional cell."], "values": {"band_gap_eV": 1.19, "gap_type": "indirect", "valence_top_at": "zone-boundary point k = (0, 0, 0.5)", "conduction_bottom_at": "zone-boundary point k = (0.5, 0.5, 0)", "least_direct_gap_eV": 1.75, "least_direct_gap_at": "near k = (0.03, −0.02, 0.12)", "band_gap_with_spin_orbit_eV": 1.12, "least_direct_gap_with_spin_orbit_eV": 1.67}, "structure": {"cell": {"a": 4.015, "b": 4.547, "c": 5.902, "alpha": 86.36, "beta": 88.67, "gamma": 77.95}, "sites": [["Cu", "1a", 0, 0, 0], ["Cu", "1a", 0.2867, 0.4772, 0.5858], ["Cu", "1a", 0.5649, 0.4271, 0.1937], ["Au", "1a", 0.7389, 0.9255, 0.5813], ["S", "1a", 0.4462, 0.1893, 0.8871], ["S", "1a", 0.992, 0.6392, 0.2781]], "relaxed_in": "r²SCAN", "starting_structure": "a calculated one from the Alexandria database"}, "ground_state": {"method": "r²SCAN", "program": "dft", "energy_above_hull_meV_per_atom": 48, "band_gap_eV": 0.56, "band_gap_with_spin_orbit_eV": 0.5, "magnetic_order": "none"}, "run_times": {"this_property": ["HSE06 single point with band energies, 2 runs (6 atoms): 15 s (40 k-points, bands at 2 k-points) and 44 s (160 k-points, bands at 3 k-points) on 16 vCPUs (AMD EPYC).", "HSE06+SOC single point with band energies (6 atoms, 40 k-points, bands at 2 k-points): 81 s on 16 vCPUs (AMD EPYC).", "Together these used 37 vCPU-minutes."]}}